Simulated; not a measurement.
{"material": "amorphous SiO₂/largely crystalline HfO₂ with an oxide layer of Po, at 3.6×10¹⁴ cations/cm²", "family": "thinner and thicker dipole layers between amorphous silica and largely crystalline hafnia", "design": {"dopant": "Po", "codopant": null, "share": 50, "cations": 4}, "added_cations_1e14_per_cm2": {"Po": 3.63}, "method": "Learned potentials made this structure. NEP89 quenched the two films, and PET-MAD relaxed them, and then, with every mass set to 25 u, melted the middle of the stack at 5000 K, held it at 3200 K for 4.5 ps, cooled it to 1400 K in 9 ps and then to 100 K, and relaxed it. r²SCAN at 500 eV (PAW, Γ point, dipole correction) then relaxed it for up to 12 steps, towards 0.12 eV/Å. Atoms tagged 0 stayed where the potentials put them, and those tagged 2 moved as one body. The undoped stacks' and crystalline oxides' values were calculated beforehand in the DFT code, with the same PAW files. A threshold shift is the vacuum step of a blank, which is the same stack with a layer of HfO₂, less this stack's. The blank's layer has as many cations as this one. What HSE06 adds to the blank is taken from a blank with eight. No cell was tested for whether bonds still join the silica to the hafnia.", "check_against_measurements": "At this dose the method failed its check. With La, Al and Y, mean shifts from the blank were 0.165 V off, where predicting no shift gives 0.166, though the three came out in the measured order. From the stack with no layer, which wasn't the check's zero, they were 0.05 V off. The measured values were interpolated or scaled from other doses, and the other elements and quantities are unchecked at this one. No measured shift was compared for Po.", "limits": "There is no silicon channel, gate metal or fixed charge, and the layer was put at the interface by hand. The potentials have no explicit long-range electrostatics. PET-MAD's energies favour large dipoles more than r²SCAN's do, so it probably exaggerates differences between layers. The slab's free faces can set its gap. The melt's height is fixed by an assumed volume for each oxide, which the added thickness mostly repeats.", "note": "This is one small glass. Its step scatters from glass to glass by 0.6 to 1.2 V, depending on the layer, so only the mean of many is a prediction. A state's shares are as the DFT code divides it among the atoms, and another division would give other shares.", "zero_of_the_shifts": "The blank only adds HfO₂ to HfO₂, which should shift nothing, yet its vacuum step lies 0.21 ± 0.05 V from that of the stack with no layer, for an unknown cause. So the zero of these shifts is unsure by about that much, and those from the blank were mostly more negative than the measured ones.", "threshold_shift_of_all_cells_V": {"mean": -0.795, "standard_error": 0.072, "cells": 125, "mean_from_the_stack_with_no_layer": -0.567}, "r2SCAN": {"vacuum_step_hafnia_less_silica_eV": -1.653, "slab_gap_eV": 2.959, "highest_filled_state_shares": {"O": 0.94, "Si": 0.03, "Hf": 0.01, "Po": 0.02}, "lowest_empty_state_shares": {"O": 0.45, "Si": 0.01, "Hf": 0.06, "Po": 0.48}, "threshold_shift_V": 0.593, "largest_force_left_eV_per_angstrom": 0.085, "dopants": {"Po": {"effective_coordination_number": 3.81, "oxygen_bond_angstrom": 2.109, "share_of_its_oxygens_on_Si": 0.38, "share_of_its_oxygens_on_Hf": 0.62}}, "Si_O_Si_bridges": 43, "oxygens_on_one_Si": 11, "O_O_bonds": 0}, "structure_from_the_learned_potentials": {"cell_angstrom": [10.5, 10.5, 28.0], "elements": "O O Si O O O O Si Si O O Si O O O Si O O Si Si Si O O Si O O O Si O O Si Si O O O O O Si Si O O O Si Si O O Si O O Si O O O O O O O O O Si O Si Si O O O O Si Si O O Si Hf O O O Hf Hf O O O Hf O Hf O Hf Hf O O Hf Hf O O O O Hf O O O O Hf Hf O Hf Hf O O O O O O O O O Hf Hf Hf Hf O O O O O Hf O O Hf O O O O Hf O O O Hf Hf O O O Hf O O O O O O Po Po O O O O Po Po O", "tags": "100010111010110001101101111100110011101101010001000101011110010100001000112212121111212222222122211212122112112211121222122111111112122211221221111111111111", "positions_angstrom": [[9.978, 2.134, 11.432], [0.514, 7.755, 8.003], [7.578, 5.099, 6.041], [5.448, 2.96, 7.395], [9.989, 9.9, 11.478], [6.96, 9.418, 5.824], [5.068, 0.618, 16.576], [8.451, 2.773, 11.238], [2.781, 0.439, 9.565], [1.35, 4.02, 5.457], [1.216, 8.357, 14.989], [0.034, 3.964, 6.441], [1.301, 0.967, 10.014], [8.923, 0.088, 14.301], [3.249, 5.728, 5.687], [6.077, 6.374, 8.295], [7.47, 6.648, 5.467], [9.596, 6.168, 9.375], [0.395, 0.77, 11.357], [3.808, 7.034, 6.451], [4.839, 5.213, 10.623], [2.071, 3.356, 14.68], [5.039, 7.69, 5.622], [4.679, 10.351, 15.152], [2.285, 4.665, 12.4], [7.995, 9.584, 9.905], [7.688, 1.908, 10.08], [6.716, 8.791, 13.628], [6.71, 7.757, 7.728], [0.316, 5.029, 7.633], [7.915, 0.544, 9.208], [1.636, 7.079, 14.053], [4.504, 6.445, 7.825], [2.979, 3.756, 7.528], [5.356, 4.587, 12.042], [3.675, 2.379, 12.22], [10.323, 2.225, 15.157], [4.164, 3.02, 8.352], [9.336, 5.863, 10.916], [7.428, 9.353, 12.314], [4.05, 3.232, 5.204], [1.702, 6.131, 9.743], [5.555, 2.891, 5.789], [8.617, 8.986, 11.28], [9.461, 0.794, 8.635], [3.743, 1.508, 8.761], [9.966, 0.881, 7.106], [3.486, 0.092, 11.035], [0.534, 10.145, 6.793], [2.902, 4.169, 5.937], [2.411, 9.718, 8.532], [6.028, 6.074, 9.88], [6.595, 4.036, 5.277], [3.105, 9.259, 18.692], [0.008, 2.388, 6.829], [3.805, 0.463, 13.897], [3.05, 6.366, 14.488], [3.647, 6.202, 11.05], [1.763, 7.331, 12.446], [0.559, 6.25, 8.644], [9.084, 4.483, 5.875], [3.134, 0.868, 12.463], [1.488, 8.949, 7.447], [4.454, 3.956, 9.646], [8.576, 0.774, 6.295], [6.12, 1.372, 5.614], [6.996, 5.216, 7.576], [7.029, 0.372, 6.55], [2.013, 6.067, 11.38], [2.605, 8.134, 6.561], [6.599, 0.377, 8.174], [6.583, 7.89, 6.104], [1.279, 2.454, 16.528], [5.942, 7.719, 16.788], [6.529, 5.518, 22.788], [1.61, 0.27, 20.982], [4.106, 3.794, 18.701], [2.721, 9.016, 21.264], [8.162, 1.95, 19.086], [9.387, 3.768, 20.783], [1.492, 0.801, 12.582], [1.647, 5.586, 17.643], [8.175, 0.269, 17.004], [9.48, 3.827, 18.612], [4.087, 2.02, 22.752], [2.0, 8.974, 16.871], [0.134, 0.266, 22.369], [4.14, 0.27, 20.788], [9.335, 2.019, 22.743], [2.724, 2.019, 21.272], [7.971, 5.517, 21.26], [9.334, 5.522, 22.739], [6.53, 9.012, 22.788], [2.847, 2.095, 19.191], [1.278, 2.018, 22.796], [5.385, 0.264, 22.373], [4.137, 3.766, 20.788], [2.436, 0.691, 16.862], [8.516, 4.415, 11.059], [6.856, 3.765, 20.981], [4.774, 7.086, 15.199], [5.384, 7.264, 22.366], [0.248, 9.95, 17.338], [5.385, 3.766, 22.374], [7.973, 2.016, 21.265], [0.815, 7.465, 17.678], [2.946, 5.464, 19.198], [1.607, 3.768, 20.982], [7.936, 3.691, 17.214], [0.513, 5.935, 14.47], [9.384, 7.266, 20.777], [6.857, 0.266, 20.978], [8.724, 6.652, 16.809], [5.876, 5.423, 15.213], [6.89, 1.853, 17.288], [0.132, 3.767, 22.371], [8.406, 2.084, 14.398], [2.721, 5.519, 21.266], [1.276, 5.52, 22.79], [9.388, 0.271, 20.781], [3.81, 9.056, 15.625], [4.135, 7.265, 20.782], [6.53, 2.014, 22.792], [3.822, 0.622, 18.333], [7.828, 7.982, 14.537], [0.244, 5.44, 19.084], [9.479, 0.323, 18.63], [5.342, 2.156, 18.518], [3.323, 6.953, 17.046], [5.472, 7.795, 13.485], [8.734, 4.248, 14.478], [0.132, 7.267, 22.363], [6.772, 2.332, 15.39], [1.604, 7.268, 20.971], [4.087, 9.015, 22.738], [7.971, 9.016, 21.258], [7.725, 5.205, 15.875], [8.233, 5.515, 19.193], [6.855, 7.266, 20.971], [1.279, 9.014, 22.788], [9.447, 7.072, 18.644], [9.336, 9.018, 22.733], [4.085, 5.52, 22.743], [2.818, 3.826, 17.161], [8.627, 8.947, 19.092], [0.099, 2.05, 18.243], [7.727, 2.394, 12.612], [3.98, 3.971, 13.464], [0.422, 4.078, 13.615], [6.145, 10.04, 14.517], [0.245, 5.516, 11.669], [0.262, 4.237, 16.948], [8.798, 7.354, 11.433], [4.913, 7.14, 18.417], [9.13, 9.174, 15.657], [5.461, 5.191, 18.185]]}, "structure_after_r2SCAN": {"cell_angstrom": [10.5, 10.5, 28.0], "elements": "O O Si O O O O Si Si O O Si O O O Si O O Si Si Si O O Si O O O Si O O Si Si O O O O O Si Si O O O Si Si O O Si O O Si O O O O O O O O O Si O Si Si O O O O Si Si O O Si Hf O O O Hf Hf O O O Hf O Hf O Hf Hf O O Hf Hf O O O O Hf O O O O Hf Hf O Hf Hf O O O O O O O O O Hf Hf Hf Hf O O O O O Hf O O Hf O O O O Hf O O O Hf Hf O O O Hf O O O O O O Po Po O O O O Po Po O", "tags": "100010111010110001101101111100110011101101010001000101011110010100001000112212121111212222222122211212122112112211121222122111111112122211221221111111111111", "positions_angstrom": [[9.964, 2.109, 11.482], [0.514, 7.755, 8.003], [7.578, 5.099, 6.041], [5.448, 2.96, 7.395], [10.033, 9.883, 11.448], [6.96, 9.418, 5.824], [5.118, 0.537, 16.521], [8.438, 2.76, 11.228], [2.784, 0.437, 9.556], [1.35, 4.02, 5.457], [1.328, 8.239, 14.964], [0.034, 3.964, 6.441], [1.311, 0.997, 10.007], [9.0, 0.029, 14.283], [3.249, 5.728, 5.687], [6.077, 6.374, 8.295], [7.47, 6.648, 5.467], [9.603, 6.164, 9.383], [0.412, 0.766, 11.346], [3.808, 7.034, 6.451], [4.865, 5.204, 10.608], [2.149, 3.266, 14.643], [5.039, 7.69, 5.622], [4.711, 10.272, 15.106], [2.332, 4.575, 12.346], [8.032, 9.551, 9.873], [7.698, 1.882, 10.075], [6.753, 8.753, 13.572], [6.71, 7.757, 7.728], [0.316, 5.029, 7.633], [7.921, 0.522, 9.197], [1.736, 6.964, 14.03], [4.504, 6.445, 7.825], [2.979, 3.756, 7.528], [5.391, 4.58, 12.022], [3.76, 2.311, 12.225], [10.394, 2.159, 15.068], [4.164, 3.02, 8.352], [9.365, 5.837, 10.922], [7.478, 9.344, 12.28], [4.05, 3.232, 5.204], [1.704, 6.101, 9.734], [5.555, 2.891, 5.789], [8.663, 8.964, 11.248], [9.461, 0.794, 8.635], [3.743, 1.508, 8.761], [9.966, 0.881, 7.106], [3.472, 0.045, 11.018], [0.534, 10.145, 6.793], [2.902, 4.169, 5.937], [2.411, 9.718, 8.532], [6.048, 6.074, 9.878], [6.595, 4.036, 5.277], [3.214, 9.109, 18.629], [0.008, 2.388, 6.829], [3.789, 0.377, 13.886], [3.18, 6.261, 14.392], [3.663, 6.175, 11.035], [1.78, 7.252, 12.435], [0.559, 6.25, 8.644], [9.084, 4.483, 5.875], [3.154, 0.825, 12.446], [1.488, 8.949, 7.447], [4.468, 3.946, 9.646], [8.576, 0.774, 6.295], [6.12, 1.372, 5.614], [6.996, 5.216, 7.576], [7.029, 0.372, 6.55], [2.031, 5.993, 11.361], [2.605, 8.134, 6.561], [6.599, 0.377, 8.174], [6.583, 7.89, 6.104], [1.356, 2.334, 16.455], [6.017, 7.573, 16.774], [6.643, 5.374, 22.735], [1.724, 0.126, 20.929], [4.185, 3.655, 18.652], [2.835, 8.873, 21.211], [8.25, 1.81, 19.029], [9.501, 3.624, 20.73], [1.509, 0.814, 12.572], [1.721, 5.454, 17.584], [8.206, 0.118, 16.981], [9.572, 3.689, 18.56], [4.201, 1.876, 22.699], [2.068, 8.849, 16.824], [0.249, 0.122, 22.316], [4.254, 0.127, 20.735], [9.45, 1.876, 22.69], [2.838, 1.876, 21.22], [8.085, 5.373, 21.207], [9.448, 5.378, 22.686], [6.645, 8.869, 22.735], [2.94, 1.951, 19.14], [1.392, 1.874, 22.743], [5.5, 0.12, 22.32], [4.252, 3.623, 20.736], [2.485, 0.539, 16.825], [8.53, 4.395, 11.049], [6.971, 3.621, 20.928], [4.88, 7.005, 15.147], [5.498, 7.121, 22.313], [0.271, 9.793, 17.243], [5.499, 3.622, 22.321], [8.087, 1.873, 21.212], [0.891, 7.336, 17.637], [3.048, 5.342, 19.13], [1.722, 3.624, 20.929], [8.027, 3.571, 17.172], [0.653, 5.808, 14.511], [9.499, 7.122, 20.724], [6.971, 0.122, 20.925], [8.809, 6.561, 16.739], [5.962, 5.324, 15.111], [6.968, 1.74, 17.251], [0.246, 3.624, 22.318], [8.46, 2.013, 14.323], [2.835, 5.375, 21.213], [1.391, 5.376, 22.737], [9.503, 0.127, 20.728], [3.903, 8.947, 15.598], [4.249, 7.121, 20.729], [6.644, 1.87, 22.739], [3.901, 0.486, 18.281], [7.849, 7.952, 14.501], [0.337, 5.301, 19.029], [9.55, 0.186, 18.58], [5.424, 2.031, 18.474], [3.389, 6.807, 16.965], [5.512, 7.753, 13.425], [8.826, 4.179, 14.456], [0.246, 7.123, 22.31], [6.858, 2.229, 15.357], [1.718, 7.124, 20.918], [4.201, 8.872, 22.685], [8.085, 8.872, 21.205], [7.784, 5.104, 15.856], [8.331, 5.378, 19.128], [6.969, 7.123, 20.918], [1.393, 8.87, 22.735], [9.532, 6.939, 18.591], [9.45, 8.874, 22.68], [4.2, 5.376, 22.69], [2.886, 3.675, 17.123], [8.708, 8.808, 19.032], [0.172, 1.898, 18.157], [7.683, 2.399, 12.59], [4.028, 3.928, 13.406], [0.486, 3.987, 13.622], [6.173, 10.004, 14.45], [0.266, 5.454, 11.665], [0.335, 4.101, 16.893], [8.854, 7.339, 11.448], [4.947, 6.957, 18.355], [9.17, 9.093, 15.609], [5.541, 5.032, 18.083]]}, "run_times": ["melt and quench of 2 cells with the learned potential PET-MAD, 64 runs (156 atoms): 1,996 to 5,693 s each on 4 vCPUs (AMD EPYC, Intel Xeon).", "r²SCAN relaxation, 128 runs (156 atoms): 351 to 2,498 s each on 16 vCPUs (AMD EPYC, Intel Xeon).", "HSE06 single point, 4 runs (156 atoms): 860 to 1,402 s each on 16 vCPUs (AMD EPYC, Intel Xeon)."]}